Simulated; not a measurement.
{"formula": "Sc3Au4Si2", "space_group": "C2/m", "property": "optical response and colour of a metal", "method": {"name": "r²SCAN", "program": "dft", "known_error": "In our tests on 21 metals, its reflectance near 633 nm missed the measured one by 4 percentage points in the median, but by 19 to 28 in copper, TiN and AuAl₂, and in an earlier test by 38 in VN."}, "notes": ["The spectrum is that of independent particles, without local fields or spin–orbit coupling. The free electrons' damping isn't calculated, but taken as 0.1 eV. The transitions between bands are smeared by 0.1 eV, and their lifetimes, which would smooth peaks and dips, are left out.", "A reflectance is a flat surface's at normal incidence, and the colour is that of its mirror reflection in daylight. They and ε are means over polarisations. The film is free-standing and has that mean ε, and the sunlight is AM1.5G. The sphere is far smaller than the wavelength, and a value for a range is a mean over photon energy.", "r²SCAN puts the filled d bands of Au too high, so any transitions from them begin too low, in a true metal by some tenths of an eV.", "The lowest plasmon is taken as the first energy at which ε₁ rises through zero with an ε₂ under 2, or under 5 if that zero is sharp. The strongest peak of energy loss can lie far higher. Over 8 eV ε₁ often grazes zero, so the plasmon can be many eV wide, and another zero could have counted. Its energy hasn't been tested against measurement."], "values": {"unscreened_plasma_energy_of_free_electrons_eV": 3.51, "least_unscreened_plasma_energy_over_polarisations_eV": 3.16, "polarisation_of_plasmon_and_onset": "in the direction in which the crystal conducts best", "lowest_plasmon_eV": 13.63, "interband_onset_eV": null, "reflectance_percent": {"450 nm": 46, "550 nm": 50, "633 nm": 50, "650 nm": 50}, "permittivity_at_633_nm": {"ε1": 3.3, "ε2": 16}, "interband_ε2": {"0.5 eV": 45, "0.75 eV": 45, "1 eV": 44, "1.25 eV": 27, "1.5 eV": 18, "2 eV": 17, "3 eV": 13, "5 eV": 9.8}, "colour_CIELAB": {"L*": 76, "a*": -1, "b*": 4, "C*": 4}, "sunlight_absorbed_by_an_opaque_piece_percent": 45, "daylight_through_a_10_nm_film_percent": 27, "width_of_hyperbolic_range_eV": 0.0, "absorption_of_a_small_sphere_in_water_um2_per_um3": {"400 to 700 nm": 16, "700 to 1350 nm": 6.1}, "mean_interband_ε2_from_800_to_2500_nm": 36}, "structure": {"cell": {"a": 10.052, "b": 4.338, "c": 8.346, "beta": 116.2}, "sites": [["Sc", "2a", 0, 0, 0], ["Sc", "4i", 0.344, 0, 0.3194], ["Au", "4i", 0.0871, 0, 0.4086], ["Au", "4i", 0.2991, 0, 0.9449], ["Si", "4i", 0.3816, 0, 0.7122]], "relaxed_in": "r²SCAN", "starting_structure": "a calculated one from the Alexandria database"}, "ground_state": {"method": "r²SCAN", "program": "dft", "energy_above_hull_meV_per_atom": 82, "magnetic_order": "none"}, "notes_on_the_results": {"notes": ["The free electrons' plasma energy is 3.51 eV (3.8 nearly perpendicular to the ab plane, 3.6 along b and 3.2 at 3° from a). The plasmon is given for light polarised in the direction in which the crystal conducts best. That polarisation's ε₁ first rises through zero at 0.77 eV, but with an ε₂ of 54 that is too damped to count as a plasmon. The lowest zero that is sharp, or has little loss, is the plasmon at 13.63 eV.", "For light polarised in the direction in which the crystal conducts best, the ε₂ of the transitions between bands is already over 1 at 0.3 eV, the lowest energy that is looked at, so no onset is given. A clear window, in which it stays under 1 just above the plasmon, is looked for only where the plasmon lies under 5 eV.", "At 633 nm, by axis, ε is −5.3 + 14i at 56° from a, 7.1 + 17i along b and 8.2 + 18i at 30° from c. Depending on the polarisation, the reflectance runs from 47 to 57%, a contrast of 10 points.", "The absorption of a small sphere of it in water has no strong, clear peak between 0.5 and 5 eV, but rises to 51 μm² per μm³ by 5 eV. The sphere's plasmon needs ε₁ near −3.5 and a small ε₂.", "From 2.85 eV to 4.90 eV, ε₁ is negative for one polarisation and positive for another, and that is the widest of several such stretches. But to count as hyperbolic it has to be larger in size than ε₂ in both, and no such range is 0.05 eV wide. Within that stretch it comes nearest at 3.24 eV, where ε is −1.2 + 10i nearly perpendicular to the bc plane and 2.3 + 13i along b."]}, "run_times": {"this_property": ["r²SCAN single point with independent-particle optics (9 atoms, 400 k-points, 200-point k-mesh for the optics, 124 bands, k·p interpolation between the k-points): 2.6 min on 4 vCPUs (Intel Xeon)."]}}